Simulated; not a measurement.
{"formula": "Sc5CuAu4", "space_group": "P4/mmm", "property": "orbital make-up of the electronic states", "method": {"name": "r²SCAN, with Löwdin's projections of the states", "program": "our DFT code", "known_error": "In our tests on 61 crystals, our DFT code and VASP agreed within 0.05 eV on a centre and 1 point on a share nine times in ten, but another choice of orbitals often changes a share by 10 to 60% of itself, and typically moves a centre by 0.1 eV, or by 0.3 for an early metal's d and 0.7 for a metal's p."}, "notes": ["Our DFT code projects the states on free atoms' orbitals, made orthogonal by Löwdin's method, and our own script averages over energy, so counts and shares are approximate.", "A shell's centre is the mean energy of the middle 80% of its filled states, over all its element's atoms, and its marks are the means around their 10% and 90% points. Its count includes its share of the bonds, so a formally empty shell has one too.", "Energies are from the Fermi level, and states are counted down to −12 eV, or −17 for Sc 3d. A shell may have gaps between its marks, so its centre is a mean and needn't be a level. Weight in a distant band can pull a mark far out, and the centre too.", "Densities of states are of both spins, and are converged to about 5%, except beside narrow peaks and in dips. Those at the Fermi level are averaged over about 0.1 eV, so beside a steep edge they take in its tail.", "The rest of the states lies in shells that aren't named, such as most elements' outer s, or in no orbital, as between the atoms. Most metals' empty p shells aren't projected on, so their neighbours' counts and shares take in part of that weight.", "The d shell of Sc is wide enough to take in part of the neighbours' states, so its weight in the filled states and at the Fermi level can be too high.", "These states are calculated without spin–orbit coupling, which would split Au 5d."], "values": {"filled_shells": {"Sc 3d": {"electrons_per_atom": 1.9, "centre_eV": -2.31, "lower_mark_eV": -5.7, "upper_mark_eV": -0.3}, "Cu 3d": {"electrons_per_atom": 9.7, "centre_eV": -3.2, "lower_mark_eV": -3.7, "upper_mark_eV": -2.7}, "Au 5d": {"electrons_per_atom": 9.6, "centre_eV": -5.25, "lower_mark_eV": -6.0, "upper_mark_eV": -4.1}}, "states_at_the_fermi_level_per_eV_per_atom": 0.59, "mean_states_per_eV_per_atom_in_ranges_from_the_fermi_level": {"−1.5 to 0 eV": 0.57, "−0.3 to 0 eV": 0.59, "0 to 0.3 eV": 0.69, "0 to 1.5 eV": 1.09}, "shares_at_the_fermi_level_percent": {"Sc 3d": 63, "Au 5d": 6, "Cu 3d": 2, "the rest": 29}, "states_at_the_fermi_level_per_eV_per_atom_of_its_element": {"Sc 3d": 0.74, "Cu 3d": 0.11, "Au 5d": 0.087}}, "structure": {"cell": {"a": 3.353, "c": 16.821}, "sites": [["Sc", "1a", 0, 0, 0], ["Sc", "2g", 0, 0, 0.2035], ["Sc", "2g", 0, 0, 0.4067], ["Cu", "1d", 0.5, 0.5, 0.5], ["Au", "2h", 0.5, 0.5, 0.1029], ["Au", "2h", 0.5, 0.5, 0.3057]], "relaxed_in": "r²SCAN", "starting_structure": "a calculated one from the Alexandria database"}, "ground_state": {"method": "r²SCAN", "program": "our DFT code", "energy_above_hull_meV_per_atom": 8, "magnetic_order": "none"}, "notes_on_the_results": {"notes": ["Within 1.5 eV of the Fermi level the density of states, per eV and atom and averaged over about 0.1 eV, is highest (1.68) at +0.70 eV. It stays above half of that from +0.28 to +0.93 eV. Within 1.5 eV of the Fermi level it is lowest (0.31) at the lower end of that range."]}, "run_times": {"this_property": ["Our DFT code, r²SCAN single point with density of states (10 atoms, 363 k-points, 1,600-point k-mesh for the density of states): 19 s on 16 vCPUs (AMD EPYC)."]}}